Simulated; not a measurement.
{"title": "Selective deposition: Hf(MeCp)₂Me(OMe) [methoxo(methyl)bis(methylcyclopentadienyl)hafnium] on a layer of the inhibitor aniline on bare Ru(0001)", "layer": {"each_molecule_binds_by": "aniline → C₆H₆N* + ½ H₂", "molecules_in_the_full_cell": 3, "molecules_per_nm2": 1.9, "note": "The layer is taken as given here, whether or not it would form and last at a process's temperature."}, "notation": "A star marks what is bound to the surface, and an inhibitor's group is written as its formula in square brackets.", "series": [{"series": "Selective deposition: Hf(MeCp)₂Me(OMe) [methoxo(methyl)bis(methylcyclopentadienyl)hafnium] on a layer of aniline on each surface", "what_changes": "the surface"}, {"series": "Selective deposition: each precursor on a layer of aniline on bare Ru(0001)", "what_changes": "the precursor"}, {"series": "Selective deposition: Hf(MeCp)₂Me(OMe) [methoxo(methyl)bis(methylcyclopentadienyl)hafnium] on a layer of each inhibitor on bare Ru(0001)", "what_changes": "the inhibitor"}], "method": {"slab": "The slab was cut from the bulk crystal, with 4 atomic layers. The lowest 2 are held at the bulk's places. Its pattern was then repeated in a wider cell. Learned potentials proposed the layer's packing. For this record DFT relaxed all but the 50 held atoms of the slab's 139 (Ru₁₀₀C₁₈H₁₈N₃), in a periodic cell of 13.49 by 13.49 Å at 120° (1.57 nm²) that is 27.5 Å high. Those atoms and that height are the full layer's.", "dft": "Plane-wave PAW DFT, with a cutoff of 540 eV (around which the plane waves fade out), a 2×2 mesh of k-points shifted from Γ by 0.5 and 0.5 of a step, Gaussian smearing of 0.2 eV and a dipole correction. Each gas is one molecule in a box, at the same cutoff. Structures were converged on r²SCAN+rVV10's own forces, to 0.05 eV/Å, or at worst 0.1, unless a doubt says otherwise, by our optimiser, in which a learned potential only chooses the next point. Each energy is then a single point with a search for lower electronic states, magnetic ones included. The values in optB88-vdW and rev-vdW-DF2 are such single points on r²SCAN+rVV10's structures, and not those methods' own minima or saddles.", "search": "The structures were proposed by the potential PET-MAD (PET-MAD-S 1.6, learned from r²SCAN without spin), with D3(BJ) added. For binding, the whole precursor was dropped on the layer from up to 32 starts, and the lowest were briefly annealed with the layer. A reaction's own start counts as bound too, unless the potential's way in to it has a hump that would hinder it. A lower start behind such a hump is noted, or listed as a reaction if it binds by over 1.8 eV. Each search's energies count from the lowest, in DFT, of a few forms of the layer alone, among them any lower one that it had itself made. These reactions were searched, unless a note says otherwise: the sort that is fastest on the clean face and up to two others, at the roomiest places that the layer leaves, and the likeliest of a few sorts of attack on the inhibitor. For each, the precursor was lowered into the layer from up to 32 starts, held with its bonds half made, and annealed. The lowest structures were climbed to saddles, or scanned along those bonds. Where the top was low, the precursor was also drawn back out by stages, to look for a higher point on its way in. DFT then converged the best path's top and its products, but didn't follow the path between them. A saddle has a negative curvature in DFT along the reacting bonds, and may have soft unstable motions besides. Where none was reached, the top is a structure that springs held, without the springs' energy, which can lie above or below the true saddle. Where the way in has a top too, the values are for the one whose free energy at 500 K is estimated to be higher, and each rate takes whichever is higher by its own method and temperature. A second learned potential also annealed some of the best structures, and its structure is used where DFT found that clearly lower. A lower pose or path, or another reaction altogether, may exist.", "warnings": "The optimiser's points go through the program's interface for dynamics, which can warn of a trajectory's energy whenever the search jumps to an unrelated structure. A real change of electronic state at a given structure shows against its single point, and is then listed as a doubt.", "states": "All of these are r²SCAN+rVV10's, unless a key names another method. An atom's number is its place in the cell, and a bonded neighbour is any atom within about 1.3 times the sum of the covalent radii, which at a saddle can be a mere contact. Energies count from the surface before the step, with any arriving gas far away. The dipole is the whole cell's, and is positive where its positive end is on top. The room above a site is the mean distance to the inhibitors' nearest heavy atom from points 1.5, 3 and 4.5 Å above it, each counted up to 6 Å. Positions are those of the precursor and the atoms that hold it, with the vacuum along +z.", "rates": "Rates are by transition-state theory, from each named method's energies on r²SCAN+rVV10's structures, with a value for each temperature. The spread is the range of the methods' logarithms. rev-vdW-DF2 and optB88-vdW are close kin, so their agreement shows little. Gases are ideal, with their translation, rigid rotation, symmetry number and spin. Estimated vibrations come from a rule of ours, which turns a gas's rigid motions into soft vibrations and is fitted to calculated ones, so their prefactors are only typical ones. On 919 calculated states, most of them outside that fit, it misses the free energy's thermal part by 12% on average (about 13-fold in a rate at 280 °C), and by far more with bulky ligands, so it's shifted to match a like calculated state where there is one. For a bulky precursor that is bonded or reacting on an insulator's layer, that shift instead comes from fits of ours to how tightly its structure is held, made on about 4,000 calculated states. With each face left out in turn, they miss those states' thermal part by 5% on average (about threefold in a rate at 250 °C). They're less sure in the most crowded states, and at a top that is no saddle. On a conductor's layer the same fits are used, and are less sure, since they were made on insulators. They're corrected there by half of their mean miss on the clean face, for that precursor or else for others. Every site is taken to cover 0.2 nm², to match the calculated one, to ignore its neighbours and to trap each molecule that strikes it while it's empty. Desorption follows from that by detailed balance. “At once” marks a constant over kT/h, about 10¹³ s⁻¹, where this theory fails and no spread is given. A reaction's rate is how fast an unreacted site is converted for good, if that were its only reaction. A product can fall back until its by-product leaves, or until a further step uses it up, which is assumed to take a second. Only the time that a site spends unreacted is counted, so a rate can exceed that step's. An H atom that splits off an arriving molecule on a metal is assumed not to return. The rate includes the wait for a molecule, so it can't exceed the collisions, and methods that all reach that limit may still differ on the barrier. Tunnelling, other conformers and a weakly bound molecule's free gliding are left out, so the spread isn't the whole error. These are single steps on an ideal face, and not rates of growth."}, "known_errors": ["This method's transition states missed our check against measurements: r²SCAN+rVV10 put 18 of 19, mostly of small molecules on silicon and metals, lower against the gas than experiments do, and was off by 0.38 eV on average (76% of their mean size, or 3.7 decades in a rate at 250 °C), and rev-vdW-DF2 by 0.30 eV (59%). A second check judged r²SCAN+rVV10's mean errors by pass marks that we fixed beforehand. Its measurements are mostly of small molecules, and its desorptions mostly of weakly bound ones, near 200 K. The 55 free-energy barriers to desorption from metals were 22% off, mostly too high, which passes, but is no better than guessing one value for all (rev-vdW-DF2 was 30% off, mostly too low, and misses). Without Au and Ag r²SCAN+rVV10's error is 32%, which would miss. The 31 on bare oxides and graphite were 18% off, which passes (rev-vdW-DF2 was 29% off, and misses). The 20 prefactors of desorption were 1.5 decades off, mostly too high, which only just passes, but is no better than guessing one value for all. The 16 free-energy barriers to a first reaction on metals were 26% off, mostly too low, which misses (rev-vdW-DF2 was 26% off, mostly too low, and misses). The 14 free-energy barriers to a layer's decomposition on metals were 51% off, mostly too high, which misses, and is no better than guessing one value for all (rev-vdW-DF2 was 50% off, and misses). The worst was four times too high, in a perfect layer that left its fragments no free site, and 3 more layers gave no value. The 10 chances that a precursor reacts at a collision were 4.2 decades off, too high in 8, which misses, and is no better than guessing one value for all (rev-vdW-DF2 was 4.0 decades off, too high in 8, and misses). About half of those references are our estimates from the dose that saturates a face, whereas the calculation is for its best site. The 12 chances that H₂ or CH₄ reacts at a collision with a metal were 1.6 decades off, too high in 12, which passes (rev-vdW-DF2 was 1.0 decades off, too high in 10, and passes). The 43 full layers' densities were 27% off, which misses. On metals the outcome was right for 42 of 43 molecules that react on heating, and 18 of 27 that leave whole, which misses. Another 5 of its slowest cases hadn't ended. No rate was checked for a precursor of Mo, Ru or Hf, on a native oxide, or for any precursor on a layer.", "The layer is one packing in a small periodic cell, on an ideal slab, and a missing molecule repeats in every cell. A real layer has a range of gaps, and boundaries and dirt, and can spread aside to make room. A co-reactant can also change it, as by hydrolysing a silane's remaining ligands. So these numbers don't say whether a real film grows. No barrier in a layer has been checked against a measurement.", "Forty cases on layers were searched again, from another seed and with twice the effort. In r²SCAN+rVV10, 76 bound states moved by 0.06 eV on average (5% of the binding), and three were lower by 0.2 to 0.9 eV. 126 reactions' tops moved by 0.15 eV (13% of their mean distance from the gas's level): 12 were lower by 0.2 to 1.3 eV, and 14 higher by 0.2 to 1.0. So the fastest rate at 250 °C moved over a hundredfold on 17 of 75 faces. Both searches share their potentials and their rules for sites, and can miss the same path.", "Outside the rates, energies are electronic ones, extrapolated to no smearing, with no zero-point, thermal or entropy terms and no spin–orbit coupling. They hold for this slab and coverage, and the slab's size wasn't varied for this case.", "These are calculated steps on ideal slabs, and no forecast of whether or where a film grows, even where the methods agree. A rule that we built on such steps called 22 of 50 published cases of selective deposition rightly (44%), where always saying “no selectivity” gets 25."], "on_the_full_layer": {"the_layer_alone": {"room_above_the_roomiest_site_Å": 3.2, "work_function_eV": 3.72, "dipole_e_Å": 1.22}, "binding": {"value": {"quantity": "adsorption energy of the whole precursor, which is negative where it binds", "eV": {"r²SCAN+rVV10": -1.11, "optB88-vdW": -1.2, "rev-vdW-DF2": -0.9}, "agreement": "The slab's 3 methods with dispersion agree on the sign, and span 0.30 eV, or 27% of r²SCAN+rVV10's value."}, "held_by": "no bond or hydrogen bond, going by distances", "shortest_distances_Å": {"its H to the face's Ru": 2.69}, "height_of_its_Hf_above_the_undisturbed_layer's_highest_heavy_atom_Å": 3.1, "bader_charge_of_the_bound_molecule_e": -0.05}, "reactions": [{"sort": "scission of one of its C–H bonds", "equation": "Hf(MeCp)₂Me(OMe) → C₁₄H₁₉HfO* + H*, by C–H scission", "outcome": "DFT converged a saddle, which in the learned potential leads from the whole precursor to the products. On the way in between the inhibitors, the potential found no hump that lay above both its own top of the reaction and a level 1.1 eV under the gas.", "values": [{"quantity": "energy of the saddle, from the layer and the gas apart", "eV": {"r²SCAN+rVV10": -0.56, "optB88-vdW": -0.37, "rev-vdW-DF2": -0.24}, "agreement": "The slab's 3 methods with dispersion agree on the sign, and span 0.32 eV, or 57% of r²SCAN+rVV10's value."}, {"quantity": "barrier, from the bound precursor to the saddle", "eV": {"r²SCAN+rVV10": 0.55, "optB88-vdW": 0.83, "rev-vdW-DF2": 0.66}, "agreement": "The slab's 3 methods with dispersion span 0.28 eV, or 51% of r²SCAN+rVV10's value."}, {"quantity": "that top less the same reaction's on the clean face, each from its own reactants apart, in its own cell and at its own best site, which needn't be the same one", "eV": {"r²SCAN+rVV10": 1.76, "optB88-vdW": 1.2, "rev-vdW-DF2": 1.49}, "agreement": "The slab's 3 methods with dispersion agree on the sign, and span 0.56 eV, or 32% of r²SCAN+rVV10's value."}, {"quantity": "reaction energy with all the products on the surface, from the layer and the gas apart", "eV": {"r²SCAN+rVV10": -1.42, "optB88-vdW": -1.12, "rev-vdW-DF2": -1.02}, "agreement": "The slab's 3 methods with dispersion agree on the sign, and span 0.40 eV, or 28% of r²SCAN+rVV10's value."}], "states": [{"state": "the reaction's top", "energy_eV": -0.56, "lengths_Å": {"C145–H152": 1.49, "H152–Ru97": 1.64, "C145–Ru97": 2.11}, "height_of_its_Hf_above_the_undisturbed_layer's_highest_heavy_atom_Å": 2.3, "bonded_neighbours_Å": {"Ru97": "H152 1.64, C145 2.11, 9 Ru at 2.67 to 2.72", "C145": "C144 1.43, C146 1.45, Ru97 2.11, Hf140 2.72", "H152": "Ru97 1.64"}, "bader_charges_e": {"Ru97": 0.07, "C145": -0.26, "H152": 0.01}, "work_function_eV": 3.2, "dipole_e_Å": 1.66}, {"state": "the products on the surface", "energy_eV": -1.42, "lengths_Å": {"C145–H152": 3.91, "H152–Ru97": 3.3, "C145–Ru97": 2.09}, "height_of_its_Hf_above_the_undisturbed_layer's_highest_heavy_atom_Å": 2.3, "bonded_neighbours_Å": {"Ru97": "C145 2.09, 9 Ru at 2.59 to 2.70", "C145": "C144 1.44, C146 1.46, Ru97 2.09, Hf140 2.75", "H152": "Ru76 1.85, Ru80 1.86, Ru96 1.90"}, "bader_charges_e": {"Ru97": 0.14, "C145": -0.34, "H152": -0.28}, "work_function_eV": 3.13, "dipole_e_Å": 1.72}], "positions_Å": {"the reaction's top": "Ru97 4.04 10.11 12.43; Hf140 4.41 10.81 16.83; C141 2.30 11.84 16.03; C142 1.99 10.49 16.29; C143 1.10 9.96 17.38; C144 2.62 9.71 15.28; C145 3.31 10.55 14.36; C146 3.15 11.89 14.89; H147 1.93 12.70 16.57; H148 1.27 10.48 18.32; H149 1.28 8.90 17.54; H150 0.05 10.09 17.12; H151 2.57 8.63 15.23; H152 4.72 10.29 13.92; H153 3.61 12.78 14.47; C154 4.57 11.34 19.27; C155 5.88 11.51 18.78; C156 7.08 10.69 19.13; C157 5.85 12.63 17.89; C158 4.53 13.13 17.85; C159 3.74 12.33 18.70; H160 4.26 10.56 19.95; H161 7.92 10.91 18.47; H162 6.86 9.62 19.04; H163 7.39 10.88 20.16; H164 6.69 13.01 17.34; H165 4.20 13.97 17.26; H166 2.68 12.46 18.90; C167 6.33 10.81 15.64; H168 6.52 11.73 15.07; H169 7.17 10.68 16.33; H170 6.40 9.98 14.92; C171 4.30 7.66 17.71; O172 4.56 9.00 17.44; H173 4.20 7.49 18.78; H174 5.12 7.04 17.33; H175 3.37 7.33 17.21"}}, {"sort": "scission of its Hf–Me bond", "equation": "Hf(MeCp)₂Me(OMe) → Hf(MeCp)₂(OMe)* + Me*", "outcome": "Its products didn't keep their bonds as DFT relaxed them."}, {"sort": "an attack at the N that anchors the inhibitor, with a ligand going to the face's Ru", "equation": "[C₆H₆N]* + Hf(MeCp)₂Me(OMe) → Me* + [C₆H₆N]Hf(MeCp)₂(OMe)*", "outcome": "DFT converged a saddle, which in the learned potential leads from the whole precursor to the products. On the way in between the inhibitors, the potential found no hump that lay above both its own top of the reaction and a level 1.1 eV under the gas.", "values": [{"quantity": "energy of the saddle, from the layer and the gas apart", "eV": {"r²SCAN+rVV10": -0.46, "optB88-vdW": -0.43, "rev-vdW-DF2": -0.21}, "agreement": "The slab's 3 methods with dispersion agree on the sign, and span 0.25 eV, or 54% of r²SCAN+rVV10's value."}, {"quantity": "barrier, from the bound precursor to the saddle", "eV": {"r²SCAN+rVV10": 0.65, "optB88-vdW": 0.78, "rev-vdW-DF2": 0.69}, "agreement": "The slab's 3 methods with dispersion span 0.13 eV, or 20% of r²SCAN+rVV10's value."}, {"quantity": "reaction energy with all the products on the surface, from the layer and the gas apart", "eV": {"r²SCAN+rVV10": -1.65, "optB88-vdW": -1.55, "rev-vdW-DF2": -1.38}, "agreement": "The slab's 3 methods with dispersion agree on the sign, and span 0.27 eV, or 16% of r²SCAN+rVV10's value."}], "states": [{"state": "the reaction's top", "energy_eV": -0.46, "lengths_Å": {"Hf140–N101": 2.88, "Hf140–C167": 2.61, "C167–Ru77": 2.21}, "height_of_its_Hf_above_the_undisturbed_layer's_highest_heavy_atom_Å": 2.3, "bonded_neighbours_Å": {"Ru77": "C167 2.21, 9 Ru at 2.60 to 2.72", "N101": "H108 1.03, C102 1.38, Ru78 2.20", "Hf140": "O172 1.93, 11 C at 2.48 to 2.61", "C167": "H170 1.08, H169 1.08, H168 1.09, Ru77 2.21, Hf140 2.61"}, "bader_charges_e": {"Ru77": 0.11, "N101": -1.13, "Hf140": 2.29, "C167": -0.41}, "work_function_eV": 2.86, "dipole_e_Å": 1.97}, {"state": "the products on the surface", "energy_eV": -1.65, "lengths_Å": {"Hf140–N101": 2.16, "Hf140–C167": 5.23, "C167–Ru77": 2.32}, "height_of_its_Hf_above_the_undisturbed_layer's_highest_heavy_atom_Å": 2.8, "bonded_neighbours_Å": {"Ru77": "C167 2.32, 9 Ru at 2.59 to 2.76", "N101": "H108 1.02, C102 1.37, Hf140 2.16", "Hf140": "O172 1.93, N101 2.16, 10 C at 2.49 to 2.61", "C167": "H168 1.11, H169 1.11, H170 1.12, Ru97 2.28, Ru98 2.30, Ru77 2.32"}, "bader_charges_e": {"Ru77": 0.05, "N101": -1.3, "Hf140": 2.34, "C167": -0.41}, "work_function_eV": 2.83, "dipole_e_Å": 2.0}]}], "rates": {"celsius": [150, 250, 350], "gas_pressure_Pa": 10, "log10_collisions_with_a_site_per_second": [4.1, 4.1, 4.0], "the_whole_molecule": {"vibrations": "estimated", "entropy_of_adsorption_J_per_mol_K_at_250_C_and_1_bar": -209, "desorption": {"log10_prefactor_per_second_at_250_C": 18.8, "arrhenius_activation_energy_eV_at_250_C": {"r²SCAN+rVV10": 1.0, "rev-vdW-DF2": 0.79, "optB88-vdW": 1.09}, "log10_rate_constant_per_second": {"r²SCAN+rVV10": [6.8, 9.1, 10.7], "rev-vdW-DF2": [9.3, 11.1, 12.3], "optB88-vdW": [5.7, 8.2, 9.9], "spread": [3.6, 2.9, 2.4]}}, "log10_share_of_sites_taken_if_it_did_not_react": {"r²SCAN+rVV10": [-2.7, -5.1, -6.6], "rev-vdW-DF2": [-5.2, -7.1, -8.3], "optB88-vdW": [-1.6, -4.2, -5.9], "spread": [3.6, 2.9, 2.4]}}, "reactions": [{"equation": "Hf(MeCp)₂Me(OMe) → C₁₄H₁₉HfO* + H*, by C–H scission", "note": "By r²SCAN+rVV10 at 150 °C its H could return within a second, so its rate holds only if that H is carried off.", "vibrations": "estimated", "over_its_transition_state_from_the_bound_molecule": {"log10_prefactor_per_second_at_250_C": 11.5, "arrhenius_activation_energy_eV_at_250_C": {"r²SCAN+rVV10": 0.36, "rev-vdW-DF2": 0.48, "optB88-vdW": 0.64}, "log10_rate_constant_per_second": {"r²SCAN+rVV10": [7.3, 8.1, 8.6], "rev-vdW-DF2": [5.9, 6.9, 7.7], "optB88-vdW": [3.9, 5.3, 6.3], "spread": [3.4, 2.8, 2.3]}}, "log10_reverse_rate_constant_per_second": {"r²SCAN+rVV10": [3.4, 5.2, 6.5], "rev-vdW-DF2": [4.3, 6.0, 7.2], "optB88-vdW": [4.7, 6.3, 7.4], "spread": [1.3, 1.1, 0.9]}, "log10_chance_that_a_colliding_molecule_reacts_before_it_leaves": {"r²SCAN+rVV10": [-0.1, -1.1, -2.0], "rev-vdW-DF2": [-3.4, -4.2, -4.7], "optB88-vdW": [-1.9, -2.9, -3.6], "spread": [3.3, 3.1, 2.7]}, "log10_rate_per_site_per_second_if_it_were_the_only_reaction": {"r²SCAN+rVV10": [4.0, 3.0, 2.0], "rev-vdW-DF2": [0.7, -0.1, -0.6], "optB88-vdW": [2.2, 1.1, 0.4], "spread": [3.3, 3.1, 2.6]}}, {"equation": "[C₆H₆N]* + Hf(MeCp)₂Me(OMe) → Me* + [C₆H₆N]Hf(MeCp)₂(OMe)*, where the inhibitor's group is in square brackets", "note": "By r²SCAN+rVV10 at 250 °C its product mostly falls back, so its rate rests on the assumed further step, and would be higher if that is quicker.", "vibrations": "estimated", "over_its_transition_state_from_the_bound_molecule": {"log10_prefactor_per_second_at_250_C": 10.3, "log10_rate_constant_per_second": {"r²SCAN+rVV10": [3.4, 4.8, 5.7], "rev-vdW-DF2": [3.0, 4.4, 5.3], "optB88-vdW": [1.9, 3.5, 4.6], "spread": [1.5, 1.3, 1.1]}}, "log10_rate_per_site_per_second_if_it_were_the_only_reaction": {"r²SCAN+rVV10": [0.7, -1.4, -3.8], "rev-vdW-DF2": [-2.3, -4.0, -6.0], "optB88-vdW": [0.2, -2.3, -4.6], "spread": [3.0, 2.6, 2.2]}}]}}, "on_the_layer_with_one_molecule_missing": {"the_layer_alone": {"room_above_the_roomiest_site_Å": 4.9, "work_function_eV": 4.07, "dipole_e_Å": 0.94}, "binding": {"value": {"quantity": "adsorption energy of the whole precursor, which is negative where it binds", "eV": {"r²SCAN+rVV10": -1.75, "optB88-vdW": -1.38, "rev-vdW-DF2": -1.39}, "agreement": "The slab's 3 methods with dispersion agree on the sign, and span 0.37 eV, or 21% of r²SCAN+rVV10's value."}, "held_by": "bonding of its C to the face's Ru", "shortest_distances_Å": {"its C to the face's Ru": 2.16}, "height_of_its_Hf_above_the_undisturbed_layer's_highest_heavy_atom_Å": 2.2, "bader_charge_of_the_bound_molecule_e": -0.25}, "reactions": [{"sort": "scission of one of its C–H bonds", "equation": "Hf(MeCp)₂Me(OMe) → C₁₄H₁₉HfO* + H*, by C–H scission", "outcome": "DFT converged a saddle. On the way in between the inhibitors, the potential found no hump that lay above both its own top of the reaction and a level 1.1 eV under the gas.", "doubts": ["Some of these results are doubtful; see the notes after them."], "values": [{"quantity": "energy of the saddle, from the layer and the gas apart", "eV": {"r²SCAN+rVV10": -1.7, "optB88-vdW": -1.06, "rev-vdW-DF2": -1.15}, "agreement": "The slab's 3 methods with dispersion agree on the sign, and span 0.64 eV, or 38% of r²SCAN+rVV10's value."}, {"quantity": "barrier, from the bound precursor to the saddle", "eV": {"r²SCAN+rVV10": 0.05, "optB88-vdW": 0.32, "rev-vdW-DF2": 0.25}, "agreement": "The slab's 3 methods with dispersion span 0.27 eV, about a value near zero."}, {"quantity": "that top less the same reaction's on the clean face, each from its own reactants apart, in its own cell and at its own best site, which needn't be the same one", "eV": {"r²SCAN+rVV10": 0.63, "optB88-vdW": 0.51, "rev-vdW-DF2": 0.58}, "agreement": "The slab's 3 methods with dispersion agree on the sign, and span 0.12 eV, or 19% of r²SCAN+rVV10's value."}, {"quantity": "reaction energy with all the products on the surface, from the layer and the gas apart", "eV": {"r²SCAN+rVV10": -2.42, "optB88-vdW": -1.94, "rev-vdW-DF2": -1.93}, "agreement": "The slab's 3 methods with dispersion agree on the sign, and span 0.49 eV, or 20% of r²SCAN+rVV10's value."}], "states": [{"state": "the reaction's top", "energy_eV": -1.7, "lengths_Å": {"C154–H156": 1.54, "H156–Ru82": 1.64, "C154–Ru81": 2.08}, "height_of_its_Hf_above_the_undisturbed_layer's_highest_heavy_atom_Å": 0.6, "bonded_neighbours_Å": {"Ru81": "C154 2.08, 9 Ru at 2.66 to 2.77, Hf127 2.83", "Ru82": "H156 1.64, C154 2.12, 9 Ru at 2.59 to 2.72", "C154": "H157 1.10, H155 1.16, Ru81 2.08, Ru82 2.12, Ru77 2.35", "H156": "Ru82 1.64"}, "bader_charges_e": {"Ru81": -0.14, "Ru82": 0.1, "C154": -0.44, "H156": -0.03}, "work_function_eV": 3.15, "dipole_e_Å": 1.72}, {"state": "the products on the surface", "energy_eV": -2.42, "lengths_Å": {"C154–H156": 3.02, "H156–Ru82": 1.81, "C154–Ru81": 2.07}, "height_of_its_Hf_above_the_undisturbed_layer's_highest_heavy_atom_Å": 0.9, "bonded_neighbours_Å": {"Ru81": "C154 2.07, 9 Ru at 2.60 to 2.77, Hf127 3.10", "Ru82": "H156 1.81, C154 2.35, 9 Ru at 2.59 to 2.82", "C154": "H157 1.13, H155 1.14, Ru81 2.07, Ru77 2.30, Ru82 2.35, Hf127 2.35", "H156": "Ru82 1.81, Ru83 1.82, Ru78 1.90"}, "bader_charges_e": {"Ru81": -0.01, "Ru82": 0.16, "C154": -0.74, "H156": -0.25}, "work_function_eV": 3.2, "dipole_e_Å": 1.69}], "positions_Å": {"the reaction's top": "Ru77 9.45 0.76 12.30; Ru81 10.78 3.05 12.48; Ru82 8.11 3.10 12.32; Ru85 13.55 3.10 12.40; Ru90 12.13 5.44 12.38; Hf127 11.96 3.13 15.05; C128 12.11 4.94 16.89; C129 12.73 5.58 15.82; C130 14.11 6.13 15.77; C131 11.77 5.69 14.77; C132 10.53 5.21 15.28; C133 10.74 4.72 16.57; H134 12.59 4.70 17.84; H135 14.65 5.78 14.87; H136 14.08 7.22 15.67; H137 14.69 5.88 16.66; H138 11.87 6.49 13.97; H139 9.60 5.18 14.72; H140 9.99 4.29 17.22; C141 11.35 0.66 15.59; C142 10.70 1.39 16.63; C143 9.25 1.33 17.01; C144 11.71 1.99 17.40; C145 12.97 1.66 16.86; C146 12.75 0.82 15.74; H147 10.88 0.05 14.84; H148 9.09 0.49 17.69; H149 8.94 2.24 17.53; H150 8.59 1.18 16.16; H151 11.54 2.59 18.28; H152 13.92 1.97 17.26; H153 13.49 0.38 15.09; C154 9.38 2.47 13.90; H155 9.24 1.34 14.12; H156 7.90 2.89 13.94; H157 9.39 2.82 14.95; C158 15.15 3.10 15.19; O159 13.91 3.29 14.57; H160 15.28 2.08 15.54; H161 15.97 3.33 14.48; H162 15.25 3.78 16.05"}, "notes_on_the_results": {"doubts": ["Its saddle wasn't followed down to the reactants and the products.", "Bonds that the equation doesn't show have changed in the reaction's top (Hf127–C154 parted), and its energy includes that."]}}], "not_searched": ["No further reaction was searched, since in the learned potential the precursor reacts freely with the face itself."], "rates": {"celsius": [150, 250, 350], "gas_pressure_Pa": 10, "log10_collisions_with_a_site_per_second": [4.1, 4.1, 4.0], "the_whole_molecule": {"vibrations": "estimated", "entropy_of_adsorption_J_per_mol_K_at_250_C_and_1_bar": -229, "desorption": {"log10_prefactor_per_second_at_250_C": 19.8, "arrhenius_activation_energy_eV_at_250_C": {"r²SCAN+rVV10": 1.7, "rev-vdW-DF2": 1.35, "optB88-vdW": 1.33}, "log10_rate_constant_per_second": {"r²SCAN+rVV10": [-0.5, 3.4, 6.0], "rev-vdW-DF2": [3.8, 6.8, 8.9], "optB88-vdW": [4.0, 7.0, 9.1], "spread": [4.5, 3.6, 3.1]}}, "log10_share_of_sites_taken_if_it_did_not_react": {"r²SCAN+rVV10": [0.0, -0.1, -2.0], "rev-vdW-DF2": [-0.2, -2.8, -4.9], "optB88-vdW": [-0.2, -2.9, -5.0], "spread": [0.2, 2.8, 3.0]}}, "reactions": [{"equation": "Hf(MeCp)₂Me(OMe) → C₁₄H₁₉HfO* + H*, by C–H scission", "note": "By r²SCAN+rVV10 at 350 °C its H could return within a second, so its rate holds only if that H is carried off.", "vibrations": "estimated", "over_its_transition_state_from_the_bound_molecule": {"log10_prefactor_per_second_at_250_C": 10.8, "arrhenius_activation_energy_eV_at_250_C": {"rev-vdW-DF2": 0.12, "optB88-vdW": 0.19}, "log10_rate_constant_per_second": {"r²SCAN+rVV10": [11.7, 11.5, 11.4], "rev-vdW-DF2": [9.3, 9.6, 9.8], "optB88-vdW": [8.6, 9.0, 9.3], "spread": [3.1, 2.5, 2.1]}}, "log10_reverse_rate_constant_per_second": {"r²SCAN+rVV10": [3.8, 5.4, 6.4], "rev-vdW-DF2": [3.1, 4.8, 6.0], "optB88-vdW": [2.0, 3.9, 5.2], "spread": [1.8, 1.5, 1.2]}, "log10_chance_that_a_colliding_molecule_reacts_before_it_leaves": {"r²SCAN+rVV10": [0.0, 0.0, 0.0], "rev-vdW-DF2": [0.0, 0.0, -0.1], "optB88-vdW": [0.0, 0.0, -0.2], "spread": [0.0, 0.0, 0.2]}, "log10_rate_per_site_per_second": {"r²SCAN+rVV10": [4.1, 4.1, 4.0], "rev-vdW-DF2": [4.1, 4.1, 4.0], "optB88-vdW": [4.1, 4.1, 3.8], "spread": [0.0, 0.0, 0.2]}}]}}, "run_times": ["annealing of the layer with the learned potential PET-MAD and D3(BJ), 2 runs (126 to 139 atoms): 431 to 497 s each on 16 vCPUs (AMD EPYC).", "search for the precursor's poses on the layer with the learned potential PET-MAD and D3(BJ), 2 runs (162 to 175 atoms): 795 to 1,097 s each on 16 vCPUs (AMD EPYC, Intel Xeon).", "search for the precursor's reaction in the layer with the learned potential PET-MAD and D3(BJ), 4 runs (162 to 175 atoms): 2,339 to 2,999 s each on 16 vCPUs (Intel Xeon).", "r²SCAN+rVV10 relaxation of a molecule in the DFT code, with the learned potential PET-MAD choosing the steps (36 atoms): 74 s on 16 vCPUs (AMD EPYC).", "r²SCAN+rVV10 single point of a molecule in the DFT code, with a search for lower electronic states (36 atoms): 57 s on 16 vCPUs (AMD EPYC).", "r²SCAN+rVV10 relaxation, with the learned potential PET-MAD choosing the steps, 16 runs (126 to 175 atoms): 87 to 4,206 s each on 16 vCPUs (AMD EPYC, Intel Xeon).", "anneals by molecular dynamics, and relaxations with a learned potential, and not DFT, 10 runs (162 to 175 atoms): 77 to 231 s each on one shared H100.", "r²SCAN+rVV10 single point, with a search for lower electronic states, 12 runs (126 to 175 atoms): 1,545 to 7,373 s each on 16 vCPUs (AMD EPYC, Intel Xeon).", "r²SCAN+rVV10 search for a saddle in the DFT code, with the learned potential PET-MAD choosing the steps, 6 runs (162 to 175 atoms): 530 to 3,846 s each on 16 vCPUs (AMD EPYC, Intel Xeon).", "rev-vdW-DF2 single point, with a search for lower electronic states, 12 runs (126 to 175 atoms): 812 to 2,970 s each on 16 vCPUs (AMD EPYC, Intel Xeon).", "optB88-vdW single point, with a search for lower electronic states, 12 runs (126 to 175 atoms): 811 to 3,623 s each on 16 vCPUs (AMD EPYC, Intel Xeon).", "rev-vdW-DF2 single point of a molecule in the DFT code, with a search for lower electronic states (36 atoms): 27 s on 16 vCPUs (AMD EPYC).", "optB88-vdW single point of a molecule in the DFT code, with a search for lower electronic states (36 atoms): 40 s on 16 vCPUs (Intel Xeon)."]}